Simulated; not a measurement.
{"formula": "ZnO", "space_group": "P6_3mc", "property": "Bader charges", "method": {"name": "r²SCAN, with Bader's analysis of the density", "program": "our DFT code", "known_error": "In our tests on over 100 crystals, our DFT code's and VASP's mean charges of an element differed by 0.01 e in the median, and by about 0.3 e at most, in perchlorates, where our DFT code's match a calculation with all the electrons."}, "notes": ["A Bader charge is not an oxidation state: in a salt it's usually smaller, and in an alloy it also counts how the atoms share the space.", "Our own script averages the atoms' charges, and gives any maximum of the density on a bond between two like atoms of a non-metal or metalloid to those atoms.", "The remaining notes are on the crystal's structure and ground state.", "A crystal with this formula and space group has been made, but this one began from another, predicted structure, and needn't have the same arrangement of atoms.", "The gap of an oxide of Zn, Cd, In or tetravalent Sn in r²SCAN is often half the real one."], "values": {"mean_charges_e": {"Zn": 1.28, "O": -1.28}, "mean_basin_volumes_Å3": {"Zn": 10.5, "O": 13.1}}, "structure": {"cell": {"a": 3.224, "c": 15.732}, "sites": [["Zn", "2a", 0, 0, 0], ["Zn", "2b", "1/3", "2/3", 0.1665], ["Zn", "2b", "1/3", "2/3", 0.8333], ["O", "2a", 0, 0, 0.1252], ["O", "2b", "1/3", "2/3", 0.292], ["O", "2b", "1/3", "2/3", 0.9588]], "relaxed_in": "r²SCAN", "starting_structure": "a calculated one from the Open Quantum Materials Database"}, "ground_state": {"method": "r²SCAN", "program": "our DFT code", "energy_above_hull_meV_per_atom": 6, "magnetic_order": "none"}, "notes_on_the_results": {"notes": ["The remaining notes are on the crystal's structure and ground state.", "The crystal lies 6 meV per atom above another structure of this formula, a measured one (COD 2300450) in space group P6_3mc too but with its atoms arranged differently."]}, "run_times": {"this_property": ["Our DFT code, r²SCAN single point with Bader charges (12 atoms, 432 k-points): 15 s on 4 vCPUs (AMD EPYC)."]}}